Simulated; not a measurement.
{"formula": "Ni19Si12", "space_group": "C2", "property": "relaxed structure and formation energy", "method": {"name": "r²SCAN", "program": "dft", "known_error": "On alloys and other crystals with few anions or none in our tests, it missed measured formation enthalpies by 0.05 eV per atom and volumes by 1.5% on average. Its competing phases and elements may have used any of our builds. Put on one zero, their energies agreed within 0.13 meV per atom in nine of ten, but about one magnetic run in fifty ended in another state."}, "notes": ["A learned potential took the relaxation's first steps, and DFT finished it. No distortion of lower symmetry was looked for, except any that an order of spins or orbitals brings, so the crystal may be unstable against one.", "The hull is built from a list of measured and predicted phases of these elements, in the same method. Most of those were relaxed by a learned potential and then loosely by DFT, which in a few left the potential's cell as it was.", "In our tests the cohesive energies of 22 transition metals missed by 0.4 eV per atom on average, and a compound carries its elements' errors in proportion.", "The states at the Fermi level are averaged over about 0.1 eV.", "A label such as Ni1 counts that element's sites, in the structure's order.", "The formation energy is relative to ferromagnetic fcc Ni and diamond Si.", "Our list of phases has no other structure of this formula, so none was compared."], "structure": {"cell": {"a": 11.215, "b": 6.463, "c": 9.738, "beta": 90.32}, "sites": [["Ni", "2a", 0, 0, 0], ["Ni", "4c", 0.0013, 0.3194, 0.7641], ["Ni", "4c", 0.0042, 0.6599, 0.626], ["Ni", "4c", 0.0157, 0.6604, 0.8775], ["Ni", "4c", 0.1575, 0.1462, 0.6258], ["Ni", "4c", 0.1579, 0.1538, 0.3741], ["Ni", "4c", 0.1657, 0.8198, 0.2492], ["Ni", "4c", 0.1714, 0.4915, 0.4996], ["Ni", "4c", 0.1758, 0.1327, 0.8765], ["Ni", "4c", 0.1834, 0.1694, 0.1235], ["Si", "2a", 0, 0.3477, 0], ["Si", "2b", 0, 0.3035, 0.5], ["Si", "4c", 0.016, 0.9709, 0.7479], ["Si", "4c", 0.1478, 0.8387, 0.5022], ["Si", "4c", 0.168, 0.5151, 0.7466], ["Si", "4c", 0.1738, 0.8179, 0.0067], ["Si", "4c", 0.1798, 0.4718, 0.2535]], "relaxed_in": "r²SCAN", "before_relaxation": {"source": "a guess, made by putting other elements into another crystal's structure, and relaxing or resizing it with learned potentials", "space_group": "C2", "cell": {"a": 11.219, "b": 6.455, "c": 9.74, "beta": 90.35}, "sites": [["Ni", "2a", 0, 0, 0], ["Ni", "4c", 0.0014, 0.3216, 0.764], ["Ni", "4c", 0.0035, 0.6595, 0.6259], ["Ni", "4c", 0.0172, 0.6625, 0.8778], ["Ni", "4c", 0.1574, 0.1501, 0.6261], ["Ni", "4c", 0.1569, 0.154, 0.3739], ["Ni", "4c", 0.1659, 0.8189, 0.2495], ["Ni", "4c", 0.1726, 0.4943, 0.4993], ["Ni", "4c", 0.1749, 0.1312, 0.8764], ["Ni", "4c", 0.1822, 0.1691, 0.1235], ["Si", "2a", 0, 0.3482, 0], ["Si", "2b", 0, 0.3072, 0.5], ["Si", "4c", 0.0158, 0.9719, 0.7466], ["Si", "4c", 0.1461, 0.8417, 0.5036], ["Si", "4c", 0.1683, 0.5166, 0.7459], ["Si", "4c", 0.1745, 0.8182, 0.0079], ["Si", "4c", 0.1807, 0.4709, 0.2539]]}}, "values": {"formation_energy_eV_per_atom": -0.477, "energy_above_hull_meV_per_atom": 35, "cohesive_energy_eV_per_atom": 5.14, "band_gap_eV": 0.0, "states_at_fermi_level_per_eV_per_atom": 0.5, "unenhanced_sommerfeld_coefficient_mJ_per_K2_per_mol_of_atoms": 1.19, "density_g_per_cm3": 6.83, "volume_Å3_per_atom": 11.39, "magnetic_order": "none", "dimensions_of_bonding": 3, "is_polar": true, "nearest_neighbours_Å": {"Ni–Si": 2.25}, "neighbours": {"Ni1 and Ni2": "5 Si at 2.25 to 2.57 Å and 6 Ni at 2.47 to 2.62 Å", "Ni3": "6 Si at 2.32 to 2.67 Å and 6 Ni at 2.45 to 2.58 Å", "Ni4 and Ni9": "6 Si at 2.31 to 2.81 Å and 5 Ni at 2.41 to 2.59 Å", "Ni5 and Ni6": "6 Si at 2.29 to 2.81 Å and 6 Ni at 2.45 to 2.58 Å", "Ni7 and Ni8": "5 Si at 2.25 to 2.48 Å and 6 Ni at 2.48 to 2.59 Å", "Ni10": "5 Si at 2.26 to 2.64 Å and 5 Ni at 2.42 to 2.62 Å", "Si1": "9 Ni (5 at 2.25 to 2.35 and 4 at 2.64 to 2.70 Å)", "Si2": "10 Ni at 2.27 to 2.61 Å", "Si3": "8 Ni at 2.26 to 2.57 Å", "Si4, Si5 and Si7": "9 Ni at 2.25 to 2.81 Å", "Si6": "8 Ni at 2.26 to 2.62 Å"}, "shortest_distances_of_other_pairs_Å": {"Si–Si": 2.95}, "lowest_mixture_of_other_formulas": [{"formula": "Ni2Si", "space_group": "Pnma", "share_of_atoms": 0.677, "formation_energy_eV_per_atom": -0.529, "structure_is_from": "the Materials Project"}, {"formula": "NiSi", "space_group": "Pnma", "share_of_atoms": 0.323, "formation_energy_eV_per_atom": -0.475, "structure_is_from": "the Materials Project"}], "energy_above_that_mixture_meV_per_atom": 35}, "notes_on_the_results": {"notes": ["The relaxed crystal is itself among the listed phases, one built by analogy with a form of Ni₁₉Ge₁₂.", "No lower state came from starting with parallel or opposed spins."]}, "run_times": {"relaxation_and_ground_state": ["The learned potential PET-OMat, first guess at the structure, which DFT may not use (31 atoms): 18 s on 4 vCPUs (AMD EPYC).", "r²SCAN single point, 16 runs: from 19 s (31 atoms, 96 k-points, light settings) to 88 s (62 atoms, 48 k-points, spin-polarised, light settings) on 16 vCPUs (AMD EPYC), summing to 13 min.", "r²SCAN relaxation (31 atoms, 120 k-points, 6 steps): 58 s on 16 vCPUs (AMD EPYC).", "r²SCAN single point with band energies (31 atoms, 128 k-points, bands at 187 k-points): 1.7 min on 16 vCPUs (AMD EPYC).", "Together these used 4.1 vCPU-hours."]}}